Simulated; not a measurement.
{"formula": "Li8SnO6", "space_group": "R-3", "property": "Seebeck coefficient against doping and temperature", "of": {"carriers": "holes"}, "method": {"name": "Boltzmann equation at a constant relaxation time, on HSE06's bands with spin–orbit coupling, as our own script fitted them to its levels and r²SCAN's", "program": "The DFT code and BoltzTraP2 26.3.1", "known_error": "In our only tests with gaps over 1 eV in r²SCAN, on three oxides and TiCoSb, whose gaps reach 2.2 eV, it fell short of all 14 measured coefficients, typically by a third."}, "notes": ["BoltzTraP2 interpolated the bands from 183 k-points that symmetry leaves distinct, and misses further points near the edges by about 3 meV.", "Each mass is that of one parabolic band with as many holes and the same conductivity or Seebeck coefficient.", "The values without an axis are for grains of all orientations side by side.", "While one sign of carrier conducts, the coefficient depends on how the relaxation time changes with energy, and not on its length. The second set of values has scattering in proportion to the density of states, which in doped crystals missed measurements by more, nearly always falling short, and sometimes had the wrong sign.", "Doping only moves the Fermi level in the static crystal's bands, which is crude at 10²¹ per cm³. Phonon drag and polarons are left out, and whether the crystal can be so doped or so heated isn't calculated.", "The remaining notes are on the crystal's structure and ground state.", "The gap in r²SCAN is typically 20 to 30% too narrow, by our tests."], "caution": "Some of these results are doubtful; see the notes after them.", "structure": {"cell": {"a": 5.44, "c": 15.24}, "sites": [["Li", "6c", 0, 0, 0.3449], ["Li", "18f", -0.0195, 0.3552, 0.1205], ["Sn", "3a", 0, 0, 0], ["O", "18f", -0.0125, 0.3039, 0.9188]], "relaxed_in": "r²SCAN", "starting_structure": "a measured one from the Crystallography Open Database"}, "values": {"net_doping_per_cm3": [1e+18, 1e+19, 1e+20, 1e+21], "seebeck_coefficient_microvolt_per_K": {"300 K": [780, 582, 384, 192], "600 K": [852, 654, 456, 259], "900 K": [891, 692, 494, 296]}, "seebeck_coefficient_with_scattering_by_density_of_states_microvolt_per_K": {"300 K": [731, 533, 336, 151], "600 K": [814, 616, 418, 223], "900 K": [859, 661, 463, 266]}, "seebeck_coefficient_by_axis_microvolt_per_K": {"a": {"300 K": [772, 574, 376, 184], "600 K": [844, 646, 448, 252], "900 K": [885, 686, 488, 291]}, "c": {"300 K": [810, 612, 414, 217], "600 K": [872, 674, 476, 278], "900 K": [905, 707, 508, 310]}}, "conductivity_over_relaxation_time_1e18_per_ohm_m_s": {"300 K": [0.01, 0.1, 1.0, 9.4], "600 K": [0.0072, 0.072, 0.71, 6.8], "900 K": [0.0055, 0.055, 0.55, 5.3]}, "conductivity_over_relaxation_time_by_axis_1e18_per_ohm_m_s": {"a": {"300 K": [0.012, 0.12, 1.2, 11], "600 K": [0.0078, 0.078, 0.78, 7.4], "900 K": [0.0058, 0.058, 0.58, 5.6]}, "c": {"300 K": [0.0068, 0.068, 0.68, 6.8], "600 K": [0.0059, 0.059, 0.59, 5.8], "900 K": [0.0049, 0.049, 0.49, 4.8]}}, "fermi_level_below_the_valence_band_top_eV": {"300 K": [-0.18, -0.12, -0.06, 0.01], "600 K": [-0.41, -0.29, -0.17, -0.05], "900 K": [-0.66, -0.49, -0.31, -0.12]}, "conductivity_mass_in_electron_masses": {"300 K": [2.8, 2.8, 2.8, 3.0], "600 K": [3.9, 3.9, 3.9, 4.1], "900 K": [5.1, 5.1, 5.1, 5.3]}, "seebeck_mass_in_electron_masses": {"300 K": [9.2, 9.2, 9.2, 8.9], "600 K": [8.0, 8.0, 8.0, 7.9], "900 K": [7.2, 7.2, 7.2, 7.1]}, "highest_power_factor_over_relaxation_time_1e10_W_per_m_K2_s": {"300 K": 35, "600 K": 46, "900 K": 47}, "doping_at_that_power_factor_per_cm3": {"300 K": 1e+21, "600 K": 1e+21, "900 K": 1e+21}, "seebeck_coefficient_at_that_power_factor_microvolt_per_K": {"300 K": 192, "600 K": 259, "900 K": 296}, "gap_of_these_bands_eV": 5.92}, "ground_state": {"method": "r²SCAN", "program": "dft", "energy_above_hull_meV_per_atom": 0, "magnetic_order": "none"}, "notes_on_the_results": {"notes": ["The bands are r²SCAN's, corrected by a fit to HSE06's own levels at 46 k-points. Near the edges the fit misses a point that is left out of it by about 4 meV, on average.", "The bands have a gap of 5.92 eV, against a gap of 4.89 eV in r²SCAN with spin–orbit coupling.", "Within 0.3 eV of their top, the valence bands have maxima at a point near k = (0.19, −0.1, 0.57) (6 valleys), at a point near k = (0.21, −0.11, 0.11) (6 valleys, 0.03 eV lower), at the zone-boundary point k = (0, 0, 1.5) (one valley, 0.04 eV lower), at a point near k = (0.06, 0.06, 0.79) (6 valleys, 0.20 eV lower) and further off at other points. Here k is in the reciprocal axes of the conventional cell. Valleys with a barrier of under 15 meV between them count as one.", "The highest power factor is sought among the dopings of 10¹⁷ to 10²¹ per cm³ that give the coefficient the carriers' own sign, and leave the Fermi level within 0.5 eV of the gap. At 300, 600 and 900 K it is still rising at one of those limits."]}, "run_times": {"this_property": ["r²SCAN+SOC single point with band energies, 6 runs (15 atoms, 81 k-points): from 7 s (bands at 3 k-points) to 33 s (bands at 142 k-points) on 16 vCPUs (Intel Xeon), summing to 72 s.", "Gaussian-process model of a hybrid's correction to the bands, 3 runs: 1 to 2 s each on 4 vCPUs (AMD EPYC), summing to 5 s.", "HSE06+SOC single point with band energies, 2 runs (15 atoms, 50 k-points, light settings): 83 s (bands at 20 k-points) and 1.8 min (bands at 16 k-points) on 16 vCPUs (Intel Xeon).", "BoltzTraP2, band interpolation and Boltzmann transport (15 atoms, 11 bands, 183 irreducible k-points): 8 s on 4 vCPUs (AMD EPYC).", "BoltzTraP2, band interpolation and search for valleys (15 atoms, 11 bands, 183 irreducible k-points): 3 s on 4 vCPUs (AMD EPYC).", "Together these used 70 vCPU-minutes."]}}